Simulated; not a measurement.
{"formula": "Ca2PuBr6", "space_group": "R-3", "property": "relaxed structure and formation energy", "method": {"name": "r²SCAN+rVV10", "program": "dft", "known_error": "On compounds of Pa to Cm in our tests, with or without rVV10, it missed over 50 measured formation enthalpies by 0.07 to 0.08 eV per atom and 147 volumes by 2.2% on average."}, "notes": ["A learned potential took the relaxation's first steps, and DFT finished it. No distortion of lower symmetry was looked for, except any that an order of spins or orbitals brings, so the crystal may be unstable against one.", "The values with spin–orbit coupling rest on a further run, with no atom moved and the spins started along c. All the others leave it out. With Pa to Cm we haven't tested the coupling's effect on the formation energy against measurement, and it can differ much between functionals and between programs.", "The hull is built from a list of measured and predicted phases of these elements, in the same method. Most of those were relaxed by a learned potential and then loosely by DFT, which in a few left the potential's cell as it was.", "In our tests the cohesive energies of Th to Cm missed by up to 1 eV per atom.", "The density takes Pu's mass number as 244.", "The formation energy is relative to fcc Ca, distorted δ-Pu (not its usual form, antiferromagnetic in r²SCAN+rVV10, unlike the real metal) and solid Br₂.", "Our list of phases has no other structure of this formula, so none was compared.", "A partly filled 5f shell has several states in r²SCAN, and a calculation can end in one that is up to 0.1 eV per atom above the lowest, with another gap and another ranking of the magnetic orders. In our tests, r²SCAN put plutonium's dihalides, Pu₂Cl₅ and Pu₂Br₅ 50 to 150 meV per atom below mixtures of the metal and the trihalide. That is doubtful, since a study of the phase diagram of Pu and PuCl₃ found no lower chloride (Los Alamos report LADC-5728).", "The moments on plutonium are the spins alone, without the orbital moment, which opposes the spin and is usually as large or larger. The real moments on plutonium, and their order, may be quite different, or they may vanish. With five 5f electrons plutonium's real moment is about 1 μB at most, and with six it is zero, so a larger spin here doesn't mean a larger real moment.", "Plutonium has no stable isotope, so this crystal is radioactive.", "Its two gaps alone don't show whether spin–orbit coupling has inverted the bands.", "With spin–orbit coupling a gap in r²SCAN+rVV10 is usually too narrow, unless the bands are inverted, so it needn't be nearer the real one than the gap without.", "r²SCAN+rVV10 can choose the wrong magnetic order, or give one to a crystal that really has none."], "caution": "Some of these results are doubtful; see the notes after them.", "values": {"formation_energy_eV_per_atom": -2.061, "energy_above_hull_meV_per_atom": 77, "cohesive_energy_eV_per_atom": 3.95, "band_gap_eV": 0.47, "gap_is_direct": false, "least_direct_gap_eV": 0.48, "density_g_per_cm3": 4.2, "volume_Å3_per_atom": 35.32, "magnetic_order": "ferromagnetic", "kind_of_order_is_decided_in_this_method": false, "net_moment_μB_per_formula_unit": 6.0, "formation_energy_with_spin_orbit_eV_per_atom": -2.015, "band_gap_with_spin_orbit_eV": 0.09, "dimensions_of_bonding": 3, "is_polar": false, "nearest_neighbours_Å": {"Ca–Br": 2.85, "Pu–Br": 3.01}, "neighbours": {"Ca": "6 Br (3 at 2.85 and 3 at 2.95 Å) [CaBr₆ octahedron, angles 84 to 98°]", "Pu": "6 Br at 3.01 Å [PuBr₆ octahedron, angles 82 to 98°]", "Br": "2 Ca at 2.85 and 2.95 Å and 1 Pu at 3.01 Å"}, "shortest_distances_of_other_pairs_Å": {"Ca–Pu": 3.86}, "lowest_mixture_of_other_formulas": [{"formula": "CaBr2", "space_group": "R-3m", "share_of_atoms": 0.667, "formation_energy_eV_per_atom": -2.298, "structure_is_from": "Alexandria"}, {"formula": "Pu3Br7", "space_group": "P6_3mc", "share_of_atoms": 0.318, "formation_energy_eV_per_atom": -1.907, "structure_is_from": "Alexandria"}, {"formula": "Pu", "share_of_atoms": 0.016}], "energy_above_that_mixture_meV_per_atom": 77}, "structure": {"cell": {"a": 7.125, "c": 21.692}, "sites": [["Ca", "6c", 0, 0, 0.1778], ["Pu", "3a", 0, 0, 0], ["Br", "18f", -0.0106, 0.3129, 0.9089]], "relaxed_in": "r²SCAN+rVV10", "before_relaxation": {"source": "a calculated one from the Alexandria database", "space_group": "R-3", "cell": {"a": 7.401, "c": 21.954}, "sites": [["Ca", "6c", 0, 0, 0.1781], ["Pu", "3a", 0, 0, 0], ["Br", "18f", 0.0081, 0.3107, 0.9092]]}}, "notes_on_the_results": {"notes": ["Opposed spins lay about as low or lower in the rougher runs, and that order may not have been relaxed in the structure by which parallel spins then gained, so the kind of order isn't decided.", "Through its 6 Br, Ca shares a face with 1 Pu, edges with 3 Ca, and corners with 3 Pu. Through its 6 Br, Pu shares faces with 2 Ca, and corners with 6 Ca.", "The CaBr₂ in the mixture lies 7 meV per atom below a measured form, which is in space group Pnnm (COD 4031227).", "A distortion to a lower symmetry strains the crystal by up to 0.5% and shifts atoms by up to 0.03 Å, which is averaged out in the structure that is given.", "The band gap is indirect, from the zone-boundary point k = (0.5, 0, 0.5) to a point near k = (0.55, −0.26, 0.32). At their nearest, the two edges' k-points lie 0.25 Å⁻¹ apart. Both edges of the gap belong to the majority spin. The least direct gap within one spin lies at a point near k = (0.57, −0.24, 0.4). r²SCAN puts the filled 5f levels of plutonium too high and the empty ones too low, so the real gap may be much wider than r²SCAN's, as it was by 1.5 to 2 eV in our tests of three dioxides. Here k is in the reciprocal axes of the conventional cell."]}, "run_times": {"relaxation_and_ground_state": ["The learned potential PET-OMat, first guess at the structure, which DFT may not use (9 atoms): 7 s on 4 vCPUs (AMD EPYC).", "r²SCAN+rVV10 single point, 3 runs (9 atoms, spin-polarised): from 24 s (50 k-points, light settings) to 69 s (3×3×3 k-mesh) on 4 vCPUs (Intel Xeon), summing to 2.0 min.", "r²SCAN+rVV10 single point, 14 runs (spin-polarised): from 19 s (9 atoms, 50 k-points, light settings) to 14 min (18 atoms, 72 k-points) on 16 vCPUs (Intel Xeon), summing to 23 min.", "r²SCAN+rVV10 relaxation, 3 runs (9 atoms, spin-polarised): from 80 s (320 k-points, 2 steps) to 11 min (60 k-points, 10 steps) on 16 vCPUs (Intel Xeon), summing to 15 min.", "r²SCAN+rVV10 relaxation, 2 runs (18 atoms, spin-polarised): 14 min (80 k-points, 2 steps) and 18 min (30 k-points, 9 steps) on 32 vCPUs (Intel Xeon).", "r²SCAN+rVV10 relaxation, with its SCF unconverged, 2 runs (18 atoms, spin-polarised): 5.5 min (80 k-points) and 43 min (30 k-points, 13 steps) on 16 vCPUs (Intel Xeon).", "r²SCAN+rVV10 single point with band energies, 4 runs (9 atoms, spin-polarised): from 1.8 min (48 k-points, bands at 18 k-points) to 2.5 min (168 k-points, bands at 253 k-points) on 16 vCPUs (Intel Xeon), summing to 8.8 min.", "r²SCAN+rVV10+SOC single point with band energies, 2 runs (9 atoms, 48 k-points): 3.7 min (bands at 18 k-points) and 15 min (with a search for the band edges over many further k-points) on 16 vCPUs (Intel Xeon).", "Together these used 48 vCPU-hours."]}}